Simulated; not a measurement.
{"formula": "FeSi2", "space_group": "Cmce", "property": "sound speeds, the Debye temperature, and rough estimates of the thermal conductivity", "method": {"name": "Christoffel's equation for sound, starting from the crystal as relaxed in vdW-DF3-opt2", "program": "VASP 6.6.1", "run_in": "vdW-DF3-opt2", "by_quantity": ["Debye temperature, longitudinal speed of sound, transverse speed of sound: vdW-DF3-opt2, from the elastic constants"], "in_general": "The elastic constants, from strained cells in the ground state's own method, give the speeds and the Debye temperature. Cahill's model gives the conductivity of a glass, and Slack's formula a rough one for the crystal, with no scattering calculated and the anharmonicity guessed from Poisson's ratio. In our test on 51 measured crystals, with r²SCAN's elastic constants, Slack's was typically off by a factor of 2.6, either way. The ground state's own program gives the stresses. Our own scripts fit the elastic constants to them, and apply the published formulas."}, "structure": {"cell": {"a": 9.851, "b": 7.742, "c": 7.79}, "sites": [["Fe", "8d", 0.2166, 0, 0], ["Fe", "8f", 0, 0.1928, 0.1875], ["Si", "16g", 0.1265, 0.0443, 0.7272], ["Si", "16g", 0.1281, 0.2265, 0.4505]], "relaxed_in": "vdW-DF3-opt2", "starting_structure": "a measured one from the Crystallography Open Database"}, "values": {"longitudinal_sound_speed_of_a_polycrystal_in_km/s": 8.43, "shear_sound_speed_of_a_polycrystal_in_km/s": 5.08, "Debye_mean_of_the_sound_speeds_in_km/s": 5.61, "highest_sound_speed_in_any_direction_in_km/s": 8.72, "lowest_sound_speed_in_any_direction_in_km/s": 4.91, "acoustic_impedance_of_a_polycrystal_in_MRayl": 42.2, "Debye_temperature_from_the_elastic_constants_in_K": 723, "least_lattice_thermal_conductivity_at_300_K_by_Cahill's_model_in_W/(m_K)": 1.42, "lattice_thermal_conductivity_at_300_K_by_Slack's_formula_in_W/(m_K)": 23.6}, "notes_on_the_results": {"notes": ["Sound, from the elastic constants by VASP's vdW-DF3-opt2: in a polycrystal 8.43 km/s lengthwise and 5.08 in shear, from a bulk modulus of 184 GPa, a shear modulus of 129 GPa and a density of 5.01 g/cm³. Its acoustic impedance is 42.2 MRayl.", "The three waves' speeds in km/s are 8.17, 5.03 and 4.91 along a; 8.67, 5.20 and 5.03 along b; 8.62, 5.20 and 4.91 along c. Over all directions they range from 4.91 to 8.72.", "Debye temperature: 723 K, from a mean speed of 5.61 km/s, which is over the single crystal's directions and weights the slowest waves most.", "Cahill's model gives 1.42 W/(m K) at 300 K for the conductivity that its lattice would have as a glass, which is roughly the least that it could have.", "Slack's formula gives 24 W/(m K) at 300 K, for 24 atoms in the primitive cell and a Grüneisen parameter of 1.34, which is only guessed from Poisson's ratio, 0.21. No scattering of phonons was calculated."]}, "run_times": {"this_calculation": ["The learned potential PET-OMat, finite-difference Hessian to precondition DFT's relaxation, 6 runs (24 atoms): 13 to 14 s each on 4 vCPUs (AMD EPYC), summing to 82 s.", "VASP, vdW-DF3-opt2 relaxation in a fixed cell for the elastic constants, 6 runs (24 atoms, 192 k-points): from 9.3 min (3 steps) to 35 min (8 steps) on 32 vCPUs (AMD EPYC), summing to 2.1 h.", "Together these used 66 vCPU-hours."]}}